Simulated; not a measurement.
{"formula": "V3Mo(PO4)6", "space_group": "P1", "property": "dielectric response", "method": {"name": "r²SCAN+U (U = 1 eV on V and 2.7 eV on Mo) finite displacements for the vibrations and the Born charges, by forces and Berry phases, and HSE06 perturbation theory for the electronic permittivity, at 0 K, in its magnetic order", "program": "dft", "known_error": "In our tests of this method on magnetic insulators in which HSE06 gave a value, most of them with a U, the electronic permittivity was typically 5% from the measured one (12 crystals, whose mean errors reached 10%), and the static one typically 7% (15, many measured at room temperature, whose mean errors reached 21%), but no tested crystal had a moment on a 4d or 5d metal."}, "notes": ["Perturbation theory here doesn't take r²SCAN with spin, so the electronic permittivity is HSE06's, on the same structure.", "The indices and the reflectance, at normal incidence, hold well below the gap and above the vibrations, and the polarisability is by Clausius and Mossotti's relation. A single permittivity is a mean over directions, and the single index and the reflectance follow from the mean electronic permittivity. The principal indices are listed lowest first, and the birefringence is their spread.", "Tensors have x along a and y in the plane of a and b, and a Born tensor is that of the atom at its site's listed position, with a row for each direction of the field. An element's sites are numbered in the structure's order.", "The listed frequencies are harmonic, at Γ and transverse, with each degenerate set given once. Stability away from Γ wasn't calculated.", "The static permittivity is for a cell that keeps its shape, so it leaves out any part from a piezoelectric strain.", "The remaining notes are on the crystal's structure and ground state.", "The gap in r²SCAN+U may be too narrow, but a U on Mo or W can also open a gap in a crystal that is really a metal.", "r²SCAN+U can choose the wrong magnetic order, or give one to a crystal that really has none.", "A U can give moments to a compound with one d electron that really has none, as it does the metal SrVO₃, and VO₂, whose ions really pair.", "With a U, an order of the d orbitals can distort a crystal far more than it really does."], "caution": "Some of these results are doubtful; see the notes after them.", "structure": {"cell": {"a": 8.342, "b": 8.363, "c": 8.672, "alpha": 90.19, "beta": 118.56, "gamma": 119.85}, "sites": [["V", "1a", 0, 0, 0], ["V", "1a", 0.006, 0.5035, 0.5094], ["V", "1a", 0.5623, 0.7744, 0.3469], ["Mo", "1a", 0.5726, 0.2789, 0.8537], ["P", "1a", 0.0565, 0.881, 0.6749], ["P", "1a", 0.0698, 0.6706, 0.1798], ["P", "1a", 0.5015, 0.3881, 0.1816], ["P", "1a", 0.5022, 0.6181, 0.678], ["P", "1a", 0.7803, 0.1027, 0.1784], ["P", "1a", 0.8012, 0.1719, 0.6821], ["O", "1a", 0.0195, 0.8215, 0.1393], ["O", "1a", 0.0375, 0.8873, 0.8419], ["O", "1a", 0.0857, 0.6389, 0.3606], ["O", "1a", 0.1029, 0.7251, 0.6626], ["O", "1a", 0.2353, 0.0732, 0.6882], ["O", "1a", 0.2782, 0.5453, 0.6534], ["O", "1a", 0.2997, 0.7477, 0.2128], ["O", "1a", 0.3168, 0.1913, 0.1592], ["O", "1a", 0.4565, 0.5435, 0.1999], ["O", "1a", 0.4736, 0.6408, 0.4931], ["O", "1a", 0.5257, 0.392, 0.0184], ["O", "1a", 0.5477, 0.4622, 0.7144], ["O", "1a", 0.6019, 0.1089, 0.011], ["O", "1a", 0.6199, 0.156, 0.7001], ["O", "1a", 0.6572, 0.9071, 0.2074], ["O", "1a", 0.6779, 0.8093, 0.8329], ["O", "1a", 0.684, 0.0086, 0.509], ["O", "1a", 0.7201, 0.4469, 0.3594], ["O", "1a", 0.8356, 0.8089, 0.4953], ["O", "1a", 0.908, 0.2696, 0.3509], ["O", "1a", 0.9078, 0.4789, 0.0248], ["O", "1a", 0.9197, 0.3662, 0.6498], ["O", "1a", 0.945, 0.1049, 0.1426], ["O", "1a", 0.9777, 0.1701, 0.8529]], "relaxed_in": "r²SCAN+U (U = 1 eV on V and 2.7 eV on Mo)", "starting_structure": "a guess, made by putting other elements into a known structure and scaling its cell"}, "values": {"static_permittivity": 17.2, "electronic_permittivity": 4.96, "ionic_permittivity": 12.3, "refractive_index": 2.23, "principal_refractive_indices": [2.161, 2.216, 2.299], "birefringence": 0.138, "reflectance_below_the_gap": 0.144, "electronic_polarisability_Å3_per_formula_unit": 59.4, "static_permittivity_tensor": [[18.9, -0.9, -2.2], [-0.9, 17.0, 0], [-2.2, 0, 15.7]], "electronic_permittivity_tensor": [[4.78, -0.11, 0.1], [-0.11, 4.83, 0.05], [0.1, 0.05, 5.26]], "born_charges_e": [{"site": "V1", "mean": 6.35, "tensor": [[6.49, -0.8, -0.46], [0.28, 5.74, 0.08], [-0.6, 0.36, 6.83]]}, {"site": "V2", "mean": 7.58, "tensor": [[8.0, -0.58, -0.34], [0.55, 7.76, -0.05], [0.03, -0.26, 6.98]]}, {"site": "V3", "mean": 7.42, "tensor": [[7.79, -0.57, -0.42], [0.55, 7.89, 0.28], [-0.02, -0.34, 6.57]]}, {"site": "Mo", "mean": 5.59, "tensor": [[5.67, -0.72, -0.17], [-0.2, 5.49, -0.61], [-1.02, -0.42, 5.61]]}, {"site": "P1", "mean": 4.98, "tensor": [[6.11, -0.43, 0.38], [-1.53, 3.8, 0.29], [-1.22, 1.79, 5.02]]}, {"site": "P2", "mean": 4.82, "tensor": [[5.46, 1.62, 0.04], [-0.1, 5.05, -0.95], [1.59, -0.74, 3.93]]}, {"site": "P3", "mean": 5.05, "tensor": [[6.09, 0.02, 0.9], [-1.22, 4.93, 0.73], [-0.31, 2.11, 4.14]]}, {"site": "P4", "mean": 5.09, "tensor": [[5.51, 1.69, 0.06], [-0.1, 5.12, -1.07], [2.14, -0.29, 4.66]]}, {"site": "P5", "mean": 5.5, "tensor": [[5.62, 0.62, -1.01], [-0.95, 6.23, 0.29], [-1.88, -1.31, 4.65]]}, {"site": "P6", "mean": 5.49, "tensor": [[4.78, 0.56, -0.59], [-0.79, 6.64, 0.02], [-1.68, -1.69, 5.04]]}, {"site": "O1", "mean": -2.36, "tensor": [[-1.74, 0.68, -0.31], [1.21, -3.55, 1.38], [-0.84, 1.72, -1.79]]}, {"site": "O2", "mean": -2.43, "tensor": [[-2.92, 0.29, 1.47], [0.58, -1.05, -0.48], [2.04, -0.29, -3.32]]}, {"site": "O3", "mean": -2.21, "tensor": [[-1.93, -1.54, 1.56], [-0.93, -2.61, 1.71], [0.44, 1.26, -2.09]]}, {"site": "O4", "mean": -2.55, "tensor": [[-2.83, 2.33, 1.3], [1.46, -2.84, -1.07], [1.33, -1.71, -1.98]]}, {"site": "O5", "mean": -2.01, "tensor": [[-2.09, -1.17, -0.49], [-0.5, -2.26, -0.48], [-0.65, -1.52, -1.68]]}, {"site": "O6", "mean": -2.61, "tensor": [[-4.69, -0.43, -1.49], [-0.7, -1.2, -0.29], [-2.25, 0, -1.93]]}, {"site": "O7", "mean": -2.45, "tensor": [[-4.68, -0.25, -1.39], [-0.73, -1.12, -0.25], [-1.77, 0.09, -1.54]]}, {"site": "O8", "mean": -2.31, "tensor": [[-2.25, -1.49, -0.89], [-1.08, -2.95, -1.07], [-1.07, -1.92, -1.72]]}, {"site": "O9", "mean": -2.58, "tensor": [[-2.58, 2.2, 1.05], [1.63, -3.38, -1.17], [1.05, -1.73, -1.78]]}, {"site": "O10", "mean": -2.38, "tensor": [[-1.94, -1.44, 1.51], [-0.99, -2.72, 1.79], [0.52, 1.3, -2.47]]}, {"site": "O11", "mean": -2.15, "tensor": [[-2.86, -0.01, 1.34], [0.54, -1.22, -0.42], [1.43, 0.04, -2.37]]}, {"site": "O12", "mean": -2.46, "tensor": [[-1.7, 0.57, -0.37], [1.34, -3.72, 1.49], [-1.06, 1.93, -1.96]]}, {"site": "O13", "mean": -2.24, "tensor": [[-1.65, 0.63, -0.6], [0.84, -2.46, 1.43], [-0.39, 1.09, -2.61]]}, {"site": "O14", "mean": -2.47, "tensor": [[-4.19, 0.28, 1.18], [0.39, -1.33, -0.01], [2.5, 0.01, -1.89]]}, {"site": "O15", "mean": -2.72, "tensor": [[-1.81, -1.46, 0.75], [-1.42, -4.45, 1.4], [1.12, 2.01, -1.91]]}, {"site": "O16", "mean": -2.17, "tensor": [[-1.8, -1.08, -1.03], [-0.56, -2.09, -0.91], [-0.83, -1.43, -2.62]]}, {"site": "O17", "mean": -2.47, "tensor": [[-1.34, 0.7, 0.84], [1.07, -3.39, -2.35], [0.85, -1.2, -2.69]]}, {"site": "O18", "mean": -2.43, "tensor": [[-3.87, -0.03, -2.45], [0.36, -1.04, 0.15], [-1.53, -0.2, -2.38]]}, {"site": "O19", "mean": -2.43, "tensor": [[-3.65, 0.2, -2.32], [0.58, -0.97, 0.41], [-1.5, -0.13, -2.66]]}, {"site": "O20", "mean": -2.46, "tensor": [[-1.59, 0.8, 1.01], [1.18, -3.27, -2.24], [0.96, -1.18, -2.51]]}, {"site": "O21", "mean": -1.95, "tensor": [[-1.48, -1.07, -0.94], [-0.48, -2.17, -1.04], [-0.26, -0.89, -2.19]]}, {"site": "O22", "mean": -2.91, "tensor": [[-1.54, -0.97, 0.53], [-1.57, -4.97, 1.8], [1.16, 2.31, -2.23]]}, {"site": "O23", "mean": -2.88, "tensor": [[-5.02, 0.45, 1.82], [0.49, -1.41, -0.29], [2.35, -0.11, -2.21]]}, {"site": "O24", "mean": -2.25, "tensor": [[-1.4, 0.4, -0.47], [0.8, -2.45, 1.51], [-0.62, 1.36, -2.91]]}], "infrared_active_frequencies_cm-1": [65, 73, 112, 126, 127, 139, 144, 152, 152, 158, 160, 166, 166, 178, 185, 190, 193, 197, 217, 224, 234, 237, 243, 248, 254, 258, 272, 278, 281, 291, 297, 300, 306, 309, 313, 323, 325, 330, 337, 342, 350, 359, 359, 370, 377, 382, 385, 407, 415, 420, 427, 430, 446, 449, 455, 459, 492, 529, 531, 539, 544, 546, 556, 569, 574, 580, 581, 586, 597, 616, 628, 630, 655, 660, 671, 886, 903, 914, 921, 931, 961, 968, 970, 974, 988, 1006, 1044, 1048, 1054, 1063, 1069, 1070, 1077, 1089, 1098, 1101, 1114, 1175, 1194], "permittivity_that_each_adds": [0.02, 0.0, 0.05, 0.02, 0.03, 0.01, 0.02, 0.01, 0.02, 0.02, 0.01, 0.07, 0.01, 0.18, 0.02, 0.22, 0.0, 0.02, 0.17, 0.01, 0.08, 0.09, 0.13, 0.08, 0.42, 0.26, 0.87, 0.17, 0.28, 0.39, 0.06, 1.36, 1.32, 0.43, 0.66, 0.05, 0.26, 0.08, 0.08, 0.35, 0.5, 0.03, 0.6, 0.18, 0.21, 0.09, 0.04, 0.01, 0.02, 0.0, 0.02, 0.01, 0.01, 0.04, 0.02, 0.04, 0.04, 0.01, 0.02, 0.0, 0.0, 0.01, 0.01, 0.06, 0.03, 0.03, 0.02, 0.01, 0.0, 0.09, 0.0, 0.0, 0.0, 0.0, 0.0, 0.33, 0.21, 0.04, 0.2, 0.08, 0.28, 0.08, 0.03, 0.06, 0.18, 0.0, 0.06, 0.03, 0.04, 0.02, 0.01, 0.01, 0.05, 0.01, 0.01, 0.02, 0.0, 0.01, 0.0], "other_optical_frequencies_cm-1": [], "highest_polar_longitudinal_frequency_cm-1": 1205}, "ground_state": {"method": "r²SCAN+U", "program": "dft", "energy_above_hull_meV_per_atom": 29, "magnetic_order": "ferromagnetic"}, "notes_on_the_results": {"notes": ["Of the 12.3 that the ions add to the mean permittivity, 1.36 comes from the vibration at 300 cm⁻¹ (kinetic energy 64% O and 27% V) and 1.32 from that at 306 cm⁻¹ (73% O and 17% V). The lowest vibration that adds 0.1 or more is at 178 cm⁻¹ (55% O, 26% V and 18% P), and adds 0.18. The polar vibrations' mean frequency, weighted by what each adds and taken over inverse squares, is 307 cm⁻¹. That leaves out those under 127 cm⁻¹, which together add only 0.09.", "The lowest optical vibration's kinetic energy is 89% O, and the highest one's 66% O and 34% P.", "Where the gap without exact exchange is narrow or closed, as it is here, HSE06's electronic permittivity can be far off.", "For comparison, the crystal was relaxed again and calculated wholly in PBEsol, with a U of 4.38 eV on Mo and 2.4 eV on V. Its volume there is 0.8% larger. Its gap on the k-mesh is then 0.62 eV. That gives a mean electronic permittivity of 5.84 and a static one of 18.5, with the lowest vibration at 63 cm⁻¹. That relaxation, and any run in PBEsol with phonons or Berry phases, count in this record's times, but not in its values.", "The remaining notes are on the crystal's structure and ground state.", "The crystal's relaxation began in space group R3 with 34 atoms in the primitive cell, and didn't keep that symmetry.", "Started from a learned potential's guess instead, DFT relaxes the crystal into another form, with space group P1 and 13.03 Å³ per atom, which is 12 meV per atom lower, and which the energy above the hull doesn't count."]}, "run_times": {"this_property": ["r²SCAN+U finite-difference Γ-point phonons with their ground state (34 atoms, 108 k-points, spin-polarised): 5.5 h on 16 vCPUs (Intel Xeon).", "r²SCAN+U single point with Berry-phase polarisation, 205 runs (34 atoms, 5×5×5 k-mesh, spin-polarised): 72 s to 6.8 min each on 16 vCPUs, summing to 10 h.", "HSE06 single point (34 atoms, 3×3×3 k-mesh, spin-polarised): 39 min on 16 vCPUs (Intel Xeon).", "HSE06 DFPT permittivity and Born charges with their ground state (34 atoms, 3×3×3 k-mesh, further k-points of its own for the field's response, spin-polarised): 39 min on 32 vCPUs (Intel Xeon).", "PBEsol+U single point, 3 runs (34 atoms, spin-polarised): from 28 s (3×3×3 k-mesh) to 4.1 min (192 k-points) on 16 vCPUs (Intel Xeon), summing to 5.2 min.", "PBEsol+U search for the lowest filling of the orbitals (34 atoms, 8 k-points, spin-polarised, light settings): 6.5 min on 4 vCPUs (Intel Xeon).", "PBEsol+U relaxation, 2 runs (34 atoms, spin-polarised): 86 s (108 k-points, 2 steps) and 4.0 min (48 k-points, 11 steps) on 16 vCPUs (Intel Xeon).", "PBEsol+U single point with band energies, 2 runs (34 atoms, 108 k-points, spin-polarised): 97 s (bands at 39 k-points) and 7.6 min (bands at 197 k-points) on 16 vCPUs (Intel Xeon).", "PBEsol+U DFPT Γ-point phonons, permittivity and Born charges with their ground state (34 atoms, 108 k-points, further k-points of its own for the field's response, spin-polarised): 76 min on 16 vCPUs (Intel Xeon).", "Together these used 308 vCPU-hours."]}}